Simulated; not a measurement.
{"formula": "C17H16O3", "space_group": "P2_1", "property": "effective masses", "method": {"name": "r²SCAN+rVV10 without spin–orbit coupling or phonons, as the bare bands' conductivity masses, averaged over each edge's carriers at 300 K", "program": "The DFT code and BoltzTraP2 26.3.1"}, "notes": ["A carrier's mass is the harmonic mean over directions.", "The distance to the next band is the least at one k-point, among the states within 0.1 eV of the edge.", "A density-of-states mass gives the effective density of states at 300 K, and can lie under the conductivity mass where a band isn't parabolic.", "Values are capped at 50 mₑ. A heavier mass is only rough, and the interpolation's noise can make it far too light.", "Coordinates of k are in the reciprocal axes of the conventional cell.", "The remaining notes are on the crystal's structure and ground state.", "In a crystal of molecules, the gap in r²SCAN+rVV10 was typically 35 to 45% narrower than by G₀W₀ in our tests."], "caution": "Some of these results are doubtful; see the notes after them.", "structure": {"cell": {"a": 7.557, "b": 5.487, "c": 15.645, "beta": 91.38}, "sites": [["C", "2a", 0.1166, 0, 0.0945], ["C", "2a", 0.1416, 0.4121, 0.5491], ["C", "2a", 0.1554, 0.9582, 0.0095], ["C", "2a", 0.17, 0.8374, 0.1579], ["C", "2a", 0.1809, 0.0064, 0.7327], ["C", "2a", 0.1913, 0.2101, 0.5986], ["C", "2a", 0.1922, 0.4278, 0.4652], ["C", "2a", 0.251, 0.7506, 0.987], ["C", "2a", 0.2649, 0.628, 0.1361], ["C", "2a", 0.2867, 0.4488, 0.2829], ["C", "2a", 0.2934, 0.2431, 0.428], ["C", "2a", 0.2938, 0.025, 0.5632], ["C", "2a", 0.3057, 0.5861, 0.0501], ["C", "2a", 0.3235, 0.4498, 0.1992], ["C", "2a", 0.3435, 0.0437, 0.4789], ["C", "2a", 0.3516, 0.2498, 0.3385], ["C", "2a", 0.3621, 0.5011, 0.8763], ["H", "2a", 0.0432, 0.1618, 0.1114], ["H", "2a", 0.062, 0.554, 0.5773], ["H", "2a", 0.1102, 0.0828, 0.9598], ["H", "2a", 0.1174, 0.0388, 0.7933], ["H", "2a", 0.1398, 0.8747, 0.2239], ["H", "2a", 0.134, 0.8336, 0.7056], ["H", "2a", 0.1528, 0.588, 0.4293], ["H", "2a", 0.2063, 0.5914, 0.3097], ["H", "2a", 0.2807, 0.3454, 0.8941], ["H", "2a", 0.3244, -0.0003, 0.7425], ["H", "2a", 0.3327, 0.8667, 0.6004], ["H", "2a", 0.3791, 0.4235, 0.0342], ["H", "2a", 0.3729, 0.5117, 0.8072], ["H", "2a", 0.4025, 0.2999, 0.1758], ["H", "2a", 0.4233, 0.902, 0.4507], ["H", "2a", 0.4942, 0.4809, 0.9054], ["O", "2a", 0.1309, 0.207, 0.6791], ["O", "2a", 0.2823, 0.724, 0.9025], ["O", "2a", 0.4515, 0.0911, 0.3113]], "relaxed_in": "r²SCAN+rVV10", "starting_structure": "a measured one from the Crystallography Open Database"}, "values": {"electron_mass_mₑ": 2.5, "electron_masses_by_direction_mₑ": {"along b": 1.6, "along [101]": 1.8, "at 25° from a": "over 50"}, "electron_density_of_states_mass_mₑ": 3.6, "effective_density_of_conduction_states_at_300_K_per_cm3": 1.7e+20, "conduction_bottom_at": "zone-boundary point k = (0, 0, 0.5)", "distance_to_the_next_conduction_band_eV": 0.02, "hole_mass_mₑ": 22, "hole_masses_by_direction_mₑ": {"at 10° from the normal to the ab plane": 13, "along b": 20, "at 10° from a": "over 50"}, "hole_density_of_states_mass_mₑ": 15, "effective_density_of_valence_states_at_300_K_per_cm3": 1.5e+21, "valence_top_at": "near k = (0.5, 0.3, −0.5)", "distance_to_the_next_valence_band_eV": 0.0}, "ground_state": {"method": "r²SCAN+rVV10", "program": "dft", "energy_above_hull_meV_per_atom": 211, "magnetic_order": "none"}, "notes_on_the_results": {"notes": ["Electrons, whose edge lies at the zone-boundary point k = (0, 0, 0.5): 1.64 mₑ along b, 1.75 along [101] and 67 at 25° from a, with a harmonic mean of 2.51. Their density-of-states mass, with all bands and valleys, is 3.64 mₑ. At the edge's own wavevector, the next band lies 0.18 eV higher. Among the states within 0.1 eV of the edge, that vertical distance falls to about 0.02 eV.", "Holes, whose edge lies at a point near k = (0.5, 0.3, −0.5): 12.7 mₑ at 10° from the normal to the ab plane, 20.4 along b and 120 at 10° from a, with a harmonic mean of 22.1. Their density-of-states mass, with all bands and valleys, is 15.4 mₑ. At the edge's own wavevector, the next band lies 0.05 eV lower. Among the states within 0.1 eV of the edge, that vertical distance falls to zero."], "on_the_method": {"known_error": "We have no test on crystals of molecules or on bands as narrow as its holes', whose masses depend strongly on the functional, and whose real carriers often hop as small polarons."}}, "run_times": {"this_property": ["r²SCAN+rVV10 single point with band energies, 6 runs (72 atoms, 18 k-points): from 15 s (bands at 30 k-points) to 4.4 min (bands at 259 k-points) on 16 vCPUs, summing to 13 min.", "BoltzTraP2, band interpolation and Boltzmann transport (72 atoms, 8 bands, 398 irreducible k-points): 3 s on 4 vCPUs (AMD EPYC).", "Together these used 3.4 vCPU-hours."]}}